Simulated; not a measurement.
{"formula": "K2CuNbSe4", "space_group": "Fddd", "property": "Seebeck coefficient against doping and temperature", "of": {"carriers": "holes"}, "method": {"name": "Boltzmann equation at a constant relaxation time, on r²SCAN's bands with spin–orbit coupling and without rVV10", "program": "The DFT code and BoltzTraP2 26.3.1", "known_error": "In our only tests with gaps over 1 eV in r²SCAN, on three oxides and TiCoSb, whose gaps reach 2.2 eV, it fell short of all 14 measured coefficients, typically by a third. Our checks add no k-points between the lines that a note describes, so a value can occasionally be off by several times what they show, above all where many bands cross near an edge, as in a supercell."}, "notes": ["Each mass is that of one parabolic band with as many holes and the same conductivity or Seebeck coefficient.", "While one sign of carrier conducts, the coefficient depends on how the relaxation time changes with energy, and not on its length. The second set of values has scattering in proportion to the density of states, which in doped crystals missed measurements by more, nearly always falling short, and sometimes had the wrong sign.", "Doping only moves the Fermi level in the static crystal's bands, which is crude at 10²¹ per cm³. Phonon drag and polarons are left out, and whether the crystal can be so doped or so heated isn't calculated.", "The remaining notes are on the crystal's structure and ground state.", "r²SCAN+rVV10 puts Cu's and Ag's filled d levels too high, so such a compound's gap is typically 0.6 to 1.1 eV too narrow, and can close."], "caution": "Some of these results are doubtful; see the notes after them.", "values": {"net_doping_per_cm3": [1e+18, 1e+19, 1e+20, 1e+21], "seebeck_coefficient_microvolt_per_K": {"300 K": [657, 459, 262, 96], "600 K": [739, 541, 344, 157], "900 K": [782, 584, 386, 192]}, "seebeck_coefficient_with_scattering_by_density_of_states_microvolt_per_K": {"300 K": [627, 429, 231, 56], "600 K": [697, 499, 301, 116], "900 K": [742, 543, 346, 155]}, "seebeck_coefficient_by_axis_microvolt_per_K": {"a": {"300 K": [665, 467, 271, 107], "600 K": [751, 552, 355, 167], "900 K": [791, 592, 394, 199]}, "b": {"300 K": [638, 439, 241, 57], "600 K": [700, 501, 303, 113], "900 K": [743, 544, 347, 155]}, "c": {"300 K": [634, 436, 244, 91], "600 K": [730, 532, 336, 155], "900 K": [800, 602, 406, 223]}}, "conductivity_over_relaxation_time_1e18_per_ohm_m_s": {"300 K": [0.013, 0.13, 1.3, 12], "600 K": [0.012, 0.12, 1.1, 10], "900 K": [0.01, 0.1, 0.99, 9.3]}, "conductivity_over_relaxation_time_by_axis_1e18_per_ohm_m_s": {"a": {"300 K": [0.028, 0.28, 2.8, 27], "600 K": [0.026, 0.26, 2.6, 25], "900 K": [0.024, 0.24, 2.4, 23]}, "b": {"300 K": [0.012, 0.12, 1.1, 7.5], "600 K": [0.0078, 0.077, 0.75, 5.7], "900 K": [0.0056, 0.055, 0.54, 4.5]}, "c": {"300 K": [0.00063, 0.0063, 0.059, 0.48], "600 K": [0.00047, 0.0047, 0.046, 0.41], "900 K": [0.00041, 0.0041, 0.041, 0.38]}}, "undoped_seebeck_coefficient_microvolt_per_K": {"900 K": 31}, "undoped_seebeck_coefficient_with_scattering_by_density_of_states_microvolt_per_K": {"900 K": -242}, "undoped_seebeck_coefficient_by_axis_microvolt_per_K": {"a": {"900 K": 248}, "b": {"900 K": -382}, "c": {"900 K": -806}}, "undoped_conductivity_over_relaxation_time_1e18_per_ohm_m_s": {"900 K": 0.00013}, "undoped_conductivity_over_relaxation_time_by_axis_1e18_per_ohm_m_s": {"a": {"900 K": 0.00026}, "b": {"900 K": 0.00011}, "c": {"900 K": 1.5e-05}}, "undoped_carriers_of_each_sign_per_cm3": {"900 K": 6400000000000000.0}, "fermi_level_below_the_valence_band_top_eV": {"300 K": [-0.14, -0.08, -0.02, 0.08], "600 K": [-0.33, -0.21, -0.09, 0.06], "900 K": [-0.54, -0.36, -0.18, 0.02]}, "conductivity_mass_in_electron_masses": {"300 K": [2.1, 2.1, 2.1, 2.4], "600 K": [2.4, 2.4, 2.5, 2.7], "900 K": [2.8, 2.8, 2.8, 3.0]}, "seebeck_mass_in_electron_masses": {"300 K": [3.5, 3.5, 3.5, 3.4], "600 K": [3.4, 3.4, 3.3, 3.3], "900 K": [3.1, 3.1, 3.1, 3.0]}, "highest_power_factor_over_relaxation_time_1e10_W_per_m_K2_s": {"300 K": 12, "600 K": 26, "900 K": 34}, "doping_at_that_power_factor_per_cm3": {"300 K": 4e+20, "600 K": 9e+20, "900 K": 1e+21}, "seebeck_coefficient_at_that_power_factor_microvolt_per_K": {"300 K": 152, "600 K": 163, "900 K": 192}, "gap_of_these_bands_eV": 1.84}, "structure": {"origin_choice": 2, "cell": {"a": 5.709, "b": 13.387, "c": 23.793}, "sites": [["K", "16g", 0.125, 0.125, 0.4451], ["Cu", "8a", 0.125, 0.125, 0.125], ["Nb", "8b", 0.125, 0.125, 0.625], ["Se", "32h", 0.1213, 0.2707, 0.9327]], "relaxed_in": "r²SCAN+rVV10", "starting_structure": "a calculated one from the Materials Project"}, "ground_state": {"method": "r²SCAN+rVV10", "program": "dft", "energy_above_hull_meV_per_atom": 0, "magnetic_order": "none"}, "notes_on_the_results": {"notes": ["The bands have a gap of 1.84 eV, against a gap of 1.87 eV without spin–orbit coupling.", "Within 0.3 eV of their top, the valence bands have maxima at a point near k = (0.51, 0.01, 0.99) (2 valleys), at a point near k = (0.51, 0.01, 0.99) (2 valleys, 0.07 eV lower) and at a point near k = (0.47, 0.67, 0) (4 valleys, 0.14 eV lower). Here k is in the reciprocal axes of the conventional cell. Valleys with a barrier of under 15 meV between them count as one. Where two bands cross, the interpolation can make the crossing look like a valley.", "The sums count the calculated bands' states within 1.2 eV of the band edges, with BoltzTraP2's limit on the Fermi function's argument (fd._FD_XMAX) set to 60. For the second set, our script finds the mean squared velocity at each energy in bins of 0.005 meV, on up to eight randomly shifted k-meshes.", "BoltzTraP2 interpolated the bands from 455 k-points that symmetry leaves distinct, and misses further points near the edges by about 1 meV. The crystal's lattice planes lie up to 11.9 Å apart, so each k-point near a band edge was put on a line of 16 across the zone, at right angles to those planes. As a check, the sums were repeated with lines of half as many, and with a Fourier series that is smoother from one line to the next, each time with other random shifts. That changes the given tables of Seebeck coefficients and conductivities by 2% or less, with a coefficient's size taken as at least 86 μV/K and at most 500.", "The undoped values hang on the gap, and the coefficient above all on the assumption that electrons and holes have the same relaxation time. At 900 K the two sets disagree even in its sign, so the bands alone don't settle it. At 900 K they hold only for a perfect crystal, since a real one's defects can outnumber so few carriers. At 300 and 600 K so few carriers cross the gap that they aren't given.", "The values without an axis are for grains of all orientations side by side. It can conduct under 5% as well along c as it does at best, so the coefficient there is of little use.", "The highest power factor is sought among the dopings of 10¹⁷ to 10²¹ per cm³ that give the coefficient the carriers' own sign, and leave the Fermi level within 0.5 eV of the gap. At 900 K it is still rising at one of those limits."]}, "run_times": {"this_property": ["r²SCAN single point, 2 runs (16 atoms): 14 s (20 k-points) and 34 s (120 k-points) on 4 vCPUs (AMD EPYC).", "r²SCAN single point with band energies (16 atoms, 20 k-points, bands at 64 k-points): 18 s on 16 vCPUs (AMD EPYC).", "r²SCAN single point with band energies (16 atoms, 20 k-points, bands at 19 k-points): 21 s on 4 vCPUs (AMD EPYC).", "r²SCAN+SOC single point with band energies, 2 runs (16 atoms, 20 k-points): 42 s (bands at 32 k-points) and 2.8 min (bands at 111 k-points) on 16 vCPUs (Intel Xeon).", "r²SCAN+SOC single point with band energies, 3 runs (16 atoms, 20 k-points): from 98 s (bands at 120 k-points) to 2.4 min (bands at 119 k-points) on 16 vCPUs (Intel Xeon), summing to 6.0 min.", "BoltzTraP2, band interpolation and Boltzmann transport, 3 runs (16 atoms, 18 bands): from 20 s (253 irreducible k-points) to 26 s (455 irreducible k-points) on 4 vCPUs (AMD EPYC), summing to 66 s.", "BoltzTraP2, band interpolation and search for valleys (16 atoms, 18 bands, 103 irreducible k-points): 3 s on 4 vCPUs (AMD EPYC).", "Together these used 2.8 vCPU-hours."]}}